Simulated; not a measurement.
{"formula": "BaUHfS6", "space_group": "P-31c", "property": "Bader charges", "method": {"name": "r²SCAN+rVV10, with Bader's analysis of the density", "program": "our DFT code", "known_error": "In our tests on over 100 crystals, our DFT code's and VASP's mean charges of an element differed by 0.01 e in the median, and by about 0.3 e at most, in perchlorates, where our DFT code's match a calculation with all the electrons."}, "notes": ["A Bader charge is not an oxidation state: in a salt it's usually smaller, and in an alloy it also counts how the atoms share the space.", "Our own script averages the atoms' charges, and gives any maximum of the density on a bond between two like atoms of a non-metal or metalloid to those atoms.", "The values leave out spin–orbit coupling.", "The remaining notes are on the crystal's structure and ground state.", "The gap in r²SCAN+rVV10 is typically 20 to 30% too narrow, by our tests.", "With spin–orbit coupling a gap in r²SCAN+rVV10 is usually too narrow, so it needn't be nearer the real one than the gap without."], "values": {"mean_charges_e": {"Ba": 1.58, "U": 2.2, "Hf": 2.24, "S": -1.01}, "mean_basin_volumes_Å3": {"Ba": 28.1, "U": 17.4, "Hf": 12.3, "S": 32.1}}, "structure": {"cell": {"a": 6.631, "c": 13.194}, "sites": [["Ba", "2b", 0, 0, 0], ["U", "2c", "1/3", "2/3", 0.25], ["Hf", "2d", "2/3", "1/3", 0.25], ["S", "12i", 0.002, 0.3878, 0.6373]], "relaxed_in": "r²SCAN+rVV10", "starting_structure": "a calculated one from the Alexandria database"}, "ground_state": {"method": "r²SCAN+rVV10", "program": "our DFT code", "energy_above_hull_meV_per_atom": 96, "magnetic_order": "none"}, "run_times": {"this_property": ["Our DFT code, r²SCAN+rVV10 single point with Bader charges (18 atoms, 108 k-points): 26 s on 16 vCPUs (Intel Xeon)."]}}